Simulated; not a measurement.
{"formula": "Mg2GaCr3S8", "space_group": "R-3m", "property": "band gap and magnetic moments under pressure", "method": {"name": "r²SCAN, from cells of slightly less and more volume with the shape and atoms relaxed, at 0 K", "program": "dft", "known_error": "In our tests of r²SCAN on nine mostly stiff crystals without moments, the gap's dE/d ln V was on average 1.0 eV from the measured one and its dE/dP 7 meV per GPa, though a soft crystal's error per GPa can be many times that, and those tests say nothing of a magnet's slopes."}, "notes": ["The remaining notes are on the crystal's structure and ground state.", "r²SCAN can choose the wrong magnetic order, or give one to a crystal that really has none."], "caution": "Some of these results are doubtful; see the notes after them.", "values": {"gap_slope_with_pressure_meV_per_GPa": 4.1, "gap_slope_with_log_volume_eV": -0.35, "least_direct_gap_slope_with_log_volume_eV": -0.59, "log_moment_slope_with_log_volume": 0.37, "hydrostatic_bulk_modulus_GPa": 86.6}, "structure": {"cell": {"a": 7.217, "c": 17.694}, "sites": [["Mg", "6c", 0, 0, 0.3756], ["Ga", "3a", 0, 0, 0], ["Cr", "9d", 0.5, 0, 0.5], ["S", "6c", 0, 0, 0.2378], ["S", "18h", 0.151, 0.849, 0.0887]], "relaxed_in": "r²SCAN", "starting_structure": "a calculated one from the Materials Project"}, "ground_state": {"method": "r²SCAN", "program": "dft", "energy_above_hull_meV_per_atom": 28, "band_gap_eV": 1.84, "magnetic_order": "antiferromagnetic"}, "notes_on_the_results": {"notes": ["With 2% less and more volume (steps of 0.02 in ln V), and the shape and atoms relaxed, in the same magnetic order, the pressure changes by +1.81 and −1.66 GPa, which is a bulk modulus of 86.6 GPa. Each 1% of volume changes a by 0.34% and c by 0.32%.", "The r²SCAN gap changes by +5 meV when squeezed and by −9 meV when stretched, so dE/d ln V is −0.35 eV and dE/dP is 4.1 meV per GPa. The two sides differ, so that slope is rough.", "The least direct gap changes by +10 meV when squeezed and by −14 meV when stretched, so its dE/d ln V is −0.59 eV and its dE/dP is 6.8 meV per GPa.", "The integral of the spin density's size, which is 0.74 μB per atom, changes by −0.74% when squeezed and by +0.76% when stretched, so d ln m/d ln V is 0.37.", "A slope of under 1 eV in the volume is within the method's error, so even its sign is unsure.", "The remaining notes are on the crystal's structure and ground state.", "Without a U, the gap in r²SCAN of a compound with moments on an open d shell can be several times too narrow."]}, "run_times": {"this_property": ["r²SCAN relaxation in a fixed cell, 5 runs (28 atoms, 108 k-points, spin-polarised): from 20 s (1 step) to 39 s (4 steps) on 16 vCPUs (AMD EPYC), summing to 2.5 min.", "r²SCAN single point with band energies, 3 runs (28 atoms, 108 k-points, bands at 10 k-points, spin-polarised): 12 to 14 s each on 16 vCPUs (AMD EPYC), summing to 39 s.", "Together these used 51 vCPU-minutes."]}}